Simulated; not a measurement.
{"series": "Responses to fields and strains: AlN with n Mg on cation sites and n Zr on cation sites, in a cell of 48 formula units, as a film at +3% strain", "what_changes": "the number n", "about": "These values are gathered from the members' own records, and the series may have further members that aren't given here. A pair of members is compared in the methods that have both. The methods disagree on it if two put it in opposite orders, each by more than any stated margin, and it's otherwise too close to tell if one is within that margin. Signs are counted likewise. A percentage is null where the mean size is within the margin. Agreement between methods doesn't show that they're right.", "quantities": [{"quantity": "the wurtzite phase's static permittivity along c", "methods_and_checks": ["DFT, for one domain at 0 K, from structures that the learned potential PET-MAD proposed. Each functional has its own relaxations. Against measurements, the static permittivity of stress-free cells in r²SCAN+rVV10 had errors of −35 to +15% (9 values) in AlN and its alloys."], "members": [{"member": "n = 0 (Al48N48)", "r²SCAN+rVV10": 9.77, "r²SCAN": 9.76, "PBEsol": 10.56, "LDA": 10.27}, {"member": "n = 4 (Al40Mg4Zr4N48)", "r²SCAN+rVV10": 12.45, "r²SCAN": 12.4, "PBEsol": 13.6, "LDA": 13.31}, {"member": "n = 8 (Al32Mg8Zr8N48)", "r²SCAN+rVV10": 15.3, "r²SCAN": 15.18, "PBEsol": 16.97, "LDA": 16.73}], "agreement": {"margin": 0.05, "all methods": {"on_each_member's_sign": {"agree": 3, "disagree": 0}, "on_each_pair's_order": {"agree": 3, "disagree": 0}}, "r²SCAN against r²SCAN+rVV10": {"on_each_member's_sign": {"agree": 3, "disagree": 0}, "on_each_pair's_order": {"agree": 3, "disagree": 0}, "mean_difference": -0.06, "mean_absolute_difference_as_percent_of_the_mean_size": 0.5, "mean_absolute_difference_in_changes_between_members_as_percent_of_their_mean_size": 2.0}, "PBEsol against r²SCAN+rVV10": {"on_each_member's_sign": {"agree": 3, "disagree": 0}, "on_each_pair's_order": {"agree": 3, "disagree": 0}, "mean_difference": 1.2, "mean_absolute_difference_as_percent_of_the_mean_size": 9.6, "mean_absolute_difference_in_changes_between_members_as_percent_of_their_mean_size": 15.9}, "LDA against r²SCAN+rVV10": {"on_each_member's_sign": {"agree": 3, "disagree": 0}, "on_each_pair's_order": {"agree": 3, "disagree": 0}, "mean_difference": 0.93, "mean_absolute_difference_as_percent_of_the_mean_size": 7.4, "mean_absolute_difference_in_changes_between_members_as_percent_of_their_mean_size": 16.8}}}, {"quantity": "the wurtzite phase's e33, in C/m²", "methods_and_checks": ["DFT, for one domain at 0 K, from structures that the learned potential PET-MAD proposed. Each functional has its own relaxations. Against measurements, the constants e of stress-free cells in r²SCAN+rVV10 had errors of −13 to +24% (14 values) in AlN and its alloys."], "members": [{"member": "n = 0 (Al48N48)", "r²SCAN+rVV10": 2.13, "r²SCAN": 2.08, "PBEsol": 2.25, "LDA": 2.32}, {"member": "n = 4 (Al40Mg4Zr4N48)", "r²SCAN+rVV10": 2.78, "r²SCAN": 2.68, "PBEsol": 2.97, "LDA": 3.09}, {"member": "n = 8 (Al32Mg8Zr8N48)", "r²SCAN+rVV10": 3.41, "r²SCAN": 3.31, "PBEsol": 3.7, "LDA": 3.82}], "agreement": {"margin": 0.015, "all methods": {"on_each_member's_sign": {"agree": 3, "disagree": 0}, "on_each_pair's_order": {"agree": 3, "disagree": 0}}, "r²SCAN against r²SCAN+rVV10": {"on_each_member's_sign": {"agree": 3, "disagree": 0}, "on_each_pair's_order": {"agree": 3, "disagree": 0}, "mean_difference": -0.0833, "mean_absolute_difference_as_percent_of_the_mean_size": 3.0, "mean_absolute_difference_in_changes_between_members_as_percent_of_their_mean_size": 3.9}, "PBEsol against r²SCAN+rVV10": {"on_each_member's_sign": {"agree": 3, "disagree": 0}, "on_each_pair's_order": {"agree": 3, "disagree": 0}, "mean_difference": 0.2, "mean_absolute_difference_as_percent_of_the_mean_size": 7.2, "mean_absolute_difference_in_changes_between_members_as_percent_of_their_mean_size": 13.3}, "LDA against r²SCAN+rVV10": {"on_each_member's_sign": {"agree": 3, "disagree": 0}, "on_each_pair's_order": {"agree": 3, "disagree": 0}, "mean_difference": 0.303, "mean_absolute_difference_as_percent_of_the_mean_size": 10.9, "mean_absolute_difference_in_changes_between_members_as_percent_of_their_mean_size": 17.2}}}, {"quantity": "the wurtzite phase's d33 with its plane clamped, in pm/V", "methods_and_checks": ["DFT, for one domain at 0 K, from structures that the learned potential PET-MAD proposed. Each functional has its own relaxations. Against measurements, the constants d of stress-free cells in r²SCAN+rVV10 had errors of −22 to +28% (9 values) in AlN and its alloys."], "members": [{"member": "n = 0 (Al48N48)", "r²SCAN+rVV10": 7.27, "r²SCAN": 7.08, "PBEsol": 8.55, "LDA": 8.44}, {"member": "n = 4 (Al40Mg4Zr4N48)", "r²SCAN+rVV10": 12.91, "r²SCAN": 12.29, "PBEsol": 15.81, "LDA": 15.98}, {"member": "n = 8 (Al32Mg8Zr8N48)", "r²SCAN+rVV10": 21.3, "r²SCAN": 20.37, "PBEsol": 27.58, "LDA": 27.63}], "agreement": {"margin": 0.05, "all methods": {"on_each_member's_sign": {"agree": 3, "disagree": 0}, "on_each_pair's_order": {"agree": 3, "disagree": 0}}, "r²SCAN against r²SCAN+rVV10": {"on_each_member's_sign": {"agree": 3, "disagree": 0}, "on_each_pair's_order": {"agree": 3, "disagree": 0}, "mean_difference": -0.58, "mean_absolute_difference_as_percent_of_the_mean_size": 4.2, "mean_absolute_difference_in_changes_between_members_as_percent_of_their_mean_size": 5.3}, "PBEsol against r²SCAN+rVV10": {"on_each_member's_sign": {"agree": 3, "disagree": 0}, "on_each_pair's_order": {"agree": 3, "disagree": 0}, "mean_difference": 3.49, "mean_absolute_difference_as_percent_of_the_mean_size": 25.2, "mean_absolute_difference_in_changes_between_members_as_percent_of_their_mean_size": 35.6}, "LDA against r²SCAN+rVV10": {"on_each_member's_sign": {"agree": 3, "disagree": 0}, "on_each_pair's_order": {"agree": 3, "disagree": 0}, "mean_difference": 3.52, "mean_absolute_difference_as_percent_of_the_mean_size": 25.5, "mean_absolute_difference_in_changes_between_members_as_percent_of_their_mean_size": 36.8}}}, {"quantity": "the wurtzite phase's thickness coupling kt², in %", "methods_and_checks": ["DFT, for one domain at 0 K, from structures that the learned potential PET-MAD proposed. Each functional has its own relaxations. Against measurements, the coupling of stress-free cells in r²SCAN+rVV10 had errors of −4 to +94% (7 values) in AlN and its alloys."], "members": [{"member": "n = 0 (Al48N48)", "r²SCAN+rVV10": 15.2, "r²SCAN": 14.6, "PBEsol": 17.1, "LDA": 17.7}, {"member": "n = 4 (Al40Mg4Zr4N48)", "r²SCAN+rVV10": 24.5, "r²SCAN": 23.1, "PBEsol": 28.1, "LDA": 29.5}, {"member": "n = 8 (Al32Mg8Zr8N48)", "r²SCAN+rVV10": 34.9, "r²SCAN": 33.4, "PBEsol": 40.4, "LDA": 41.6}], "agreement": {"margin": 0.15, "all methods": {"on_each_member's_sign": {"agree": 3, "disagree": 0}, "on_each_pair's_order": {"agree": 3, "disagree": 0}}, "r²SCAN against r²SCAN+rVV10": {"on_each_member's_sign": {"agree": 3, "disagree": 0}, "on_each_pair's_order": {"agree": 3, "disagree": 0}, "mean_difference": -1.17, "mean_absolute_difference_as_percent_of_the_mean_size": 4.7, "mean_absolute_difference_in_changes_between_members_as_percent_of_their_mean_size": 4.6}, "PBEsol against r²SCAN+rVV10": {"on_each_member's_sign": {"agree": 3, "disagree": 0}, "on_each_pair's_order": {"agree": 3, "disagree": 0}, "mean_difference": 3.67, "mean_absolute_difference_as_percent_of_the_mean_size": 14.7, "mean_absolute_difference_in_changes_between_members_as_percent_of_their_mean_size": 18.3}, "LDA against r²SCAN+rVV10": {"on_each_member's_sign": {"agree": 3, "disagree": 0}, "on_each_pair's_order": {"agree": 3, "disagree": 0}, "mean_difference": 4.73, "mean_absolute_difference_as_percent_of_the_mean_size": 19.0, "mean_absolute_difference_in_changes_between_members_as_percent_of_their_mean_size": 21.3}}}, {"quantity": "the wurtzite phase's C33, in GPa", "methods_and_checks": ["DFT, for one domain at 0 K, from structures that the learned potential PET-MAD proposed. Each functional has its own relaxations. Against measurements, the stiffness of stress-free cells in r²SCAN+rVV10 had errors of −16 to +14% (19 values) in AlN and its alloys."], "members": [{"member": "n = 0 (Al48N48)", "r²SCAN+rVV10": 293.0, "r²SCAN": 294.0, "PBEsol": 264.0, "LDA": 275.0}, {"member": "n = 4 (Al40Mg4Zr4N48)", "r²SCAN+rVV10": 215.0, "r²SCAN": 218.0, "PBEsol": 188.0, "LDA": 193.0}, {"member": "n = 8 (Al32Mg8Zr8N48)", "r²SCAN+rVV10": 160.0, "r²SCAN": 162.0, "PBEsol": 134.0, "LDA": 138.0}], "agreement": {"margin": 1.5, "all methods": {"on_each_member's_sign": {"agree": 3, "disagree": 0}, "on_each_pair's_order": {"agree": 3, "disagree": 0}}, "r²SCAN against r²SCAN+rVV10": {"on_each_member's_sign": {"agree": 3, "disagree": 0}, "on_each_pair's_order": {"agree": 3, "disagree": 0}, "mean_difference": 2.0, "mean_absolute_difference_as_percent_of_the_mean_size": 0.9, "mean_absolute_difference_in_changes_between_members_as_percent_of_their_mean_size": 1.5}, "PBEsol against r²SCAN+rVV10": {"on_each_member's_sign": {"agree": 3, "disagree": 0}, "on_each_pair's_order": {"agree": 3, "disagree": 0}, "mean_difference": -27.3, "mean_absolute_difference_as_percent_of_the_mean_size": 12.3, "mean_absolute_difference_in_changes_between_members_as_percent_of_their_mean_size": 2.3}, "LDA against r²SCAN+rVV10": {"on_each_member's_sign": {"agree": 3, "disagree": 0}, "on_each_pair's_order": {"agree": 3, "disagree": 0}, "mean_difference": -20.7, "mean_absolute_difference_as_percent_of_the_mean_size": 9.3, "mean_absolute_difference_in_changes_between_members_as_percent_of_their_mean_size": 3.0}}}]}